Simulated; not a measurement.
{"formula": "Y3Au3Zn8", "space_group": "C2/m", "property": "orbital make-up of the electronic states", "method": {"name": "r²SCAN, with Löwdin's projections of the states", "program": "our DFT code", "known_error": "In our tests on 61 crystals, our DFT code and VASP agreed within 0.05 eV on a centre and 1 point on a share nine times in ten, but another choice of orbitals often changes a share by 10 to 60% of itself, and typically moves a centre by 0.1 eV, or by 0.3 for an early metal's d and 0.7 for a metal's p."}, "notes": ["Our DFT code projects the states on free atoms' orbitals, made orthogonal by Löwdin's method, and our own script averages over energy, so counts and shares are approximate.", "A shell's centre is the mean energy of the middle 80% of its filled states, over all its element's atoms, and its marks are the means around their 10% and 90% points. Its count includes its share of the bonds, so a formally empty shell has one too.", "In our tests against measurement (in arXiv:1505.05245 and arXiv:2007.11150), r²SCAN put the d states of Zn and Cd 1.6 to 3.2 eV too high.", "Energies are from the Fermi level, and states are counted down to −12 eV, or −17 for Y 4d and Zn 3d. A shell may have gaps between its marks, so its centre is a mean and needn't be a level. Weight in a distant band can pull a mark far out, and the centre too.", "Densities of states are of both spins, and are converged to about 5%, except beside narrow peaks and in dips. Those at the Fermi level are averaged over about 0.1 eV, so beside a steep edge they take in its tail.", "The d shell of Y is wide enough to take in part of the neighbours' states, so its weight in the filled states and at the Fermi level can be too high.", "These states are calculated without spin–orbit coupling, which would split Au 5d."], "caution": "Some of these results are doubtful; see the notes after them.", "structure": {"cell": {"a": 15.551, "b": 4.331, "c": 9.087, "beta": 124.17}, "sites": [["Y", "2a", 0, 0, 0], ["Y", "4i", 0.2966, 0, 0.3027], ["Au", "2c", 0, 0, 0.5], ["Au", "4i", 0.3431, 0, 0.98], ["Zn", "4i", 0.1361, 0, 0.4134], ["Zn", "4i", 0.1377, 0, 0.8483], ["Zn", "4i", 0.3369, 0, 0.6907], ["Zn", "4i", 0.4983, 0, 0.6851]], "relaxed_in": "r²SCAN", "starting_structure": "a calculated one from the Alexandria database"}, "values": {"filled_shells": {"Y 4d": {"electrons_per_atom": 2.6, "centre_eV": -2.37, "lower_mark_eV": -6.6, "upper_mark_eV": -0.3}, "Au 5d": {"electrons_per_atom": 9.7, "centre_eV": -5.13, "lower_mark_eV": -6.8, "upper_mark_eV": -4.2}, "Zn 3d": {"electrons_per_atom": 10.0, "centre_eV": -7.54, "lower_mark_eV": -8.0, "upper_mark_eV": -6.8}}, "states_at_the_fermi_level_per_eV_per_atom": 0.46, "mean_states_per_eV_per_atom_in_ranges_from_the_fermi_level": {"−1.5 to 0 eV": 0.43, "−0.3 to 0 eV": 0.43, "0 to 0.3 eV": 0.44, "0 to 1.5 eV": 0.4}, "shares_at_the_fermi_level_percent": {"Y 4d": 49, "Au 5d": 3, "Zn 3d": 1, "the rest": 46}, "states_at_the_fermi_level_per_eV_per_atom_of_its_element": {"Y 4d": 1.06, "Au 5d": 0.069, "Zn 3d": 0.009}}, "ground_state": {"method": "r²SCAN", "program": "our DFT code", "energy_above_hull_meV_per_atom": 4, "magnetic_order": "none"}, "notes_on_the_results": {"notes": ["Within 1.5 eV of the Fermi level the density of states, per eV and atom and averaged over about 0.1 eV, is highest (0.51) at −0.80 eV. Within 1.5 eV of the Fermi level it is lowest (0.33) at +1.10 eV.", "The rest of the states lies in shells that aren't named, such as most elements' outer s, or in no orbital, as between the atoms. At the Fermi level it is so large that the named shells are a poor description. Most metals' empty p shells aren't projected on, so their neighbours' counts and shares take in part of that weight."]}, "run_times": {"this_property": ["Our DFT code, r²SCAN single point with density of states (14 atoms, 9×9×9 k-mesh, 17×17×17 k-mesh for the density of states): 8.9 min on 16 vCPUs (AMD EPYC)."]}}